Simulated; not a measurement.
{"formula": "Bi2Au5F21", "space_group": "P-1", "property": "relaxed structure and formation energy", "method": {"name": "r²SCAN", "program": "dft", "known_error": "On oxides and halides in our tests, it missed measured formation enthalpies by 0.07 eV per atom and volumes by 1% on average. Its competing phases and elements may have used any of our builds. Put on one zero, their energies agreed within 0.13 meV per atom in nine of ten, but about one magnetic run in fifty ended in another state."}, "notes": ["The values with spin–orbit coupling rest on a further run, with no atom moved. All the others leave it out. In our tests on four compounds of Pb, formation energies lay 0.12 eV per atom below measured enthalpies on average without the coupling, and 0.03 below with it.", "The hull is built from a list of measured and predicted phases of these elements, in the same method. Most of those were relaxed by a learned potential and then loosely by DFT, which in a few left the potential's cell as it was.", "In our tests the cohesive energies of 22 transition metals missed by 0.4 eV per atom on average, and a compound carries its elements' errors in proportion.", "Without spin–orbit coupling, which lowers free atoms of Tl, Pb, Bi and Po, the cohesive energy is too high.", "A label such as Bi1 counts that element's sites, in the structure's order.", "The formation energy is relative to rhombohedral Bi, fcc Au and F₂ molecules.", "Without spin–orbit coupling, the gap in r²SCAN of a compound of Pb, Bi or Po can be far wider than the real one, as it is in PbTe and Bi₂Te₃.", "With spin–orbit coupling a gap in r²SCAN is usually too narrow, so it needn't be nearer the real one than the gap without."], "caution": "Some of these results are doubtful; see the notes after them.", "structure": {"cell": {"a": 7.957, "b": 9.154, "c": 12.021, "alpha": 89.27, "beta": 87.03, "gamma": 86.69}, "sites": [["Bi", "2i", 0.169, 0.1816, -0.0022], ["Bi", "2i", 0.1851, 0.313, 0.4929], ["Au", "2i", 0.0565, 0.5083, 0.7857], ["Au", "2i", 0.0619, 0.9795, 0.7021], ["Au", "2i", 0.3088, 0.7217, 0.4035], ["Au", "2i", 0.3327, 0.7764, 0.0938], ["Au", "2i", 0.4582, 0.7499, 0.7622], ["F", "1a", 0, 0, 0], ["F", "1g", 0, 0.5, 0.5], ["F", "2i", 0.0076, 0.1387, 0.4179], ["F", "2i", 0.0787, 0.4064, 0.0915], ["F", "2i", 0.0715, 0.7208, 0.3716], ["F", "2i", 0.089, 0.116, 0.19], ["F", "2i", 0.098, 0.3855, 0.3096], ["F", "2i", 0.0996, 0.7318, 0.0721], ["F", "2i", 0.1481, 0.1051, 0.8123], ["F", "2i", 0.2049, 0.424, 0.6667], ["F", "2i", 0.2042, 0.4026, 0.885], ["F", "2i", 0.2108, 0.073, 0.5958], ["F", "2i", 0.2731, 0.7177, 0.8657], ["F", "2i", 0.3081, 0.7368, 0.6442], ["F", "2i", 0.294, 0.9206, 0.357], ["F", "2i", 0.3263, 0.9601, 0.0076], ["F", "2i", 0.3356, 0.5113, 0.4434], ["F", "2i", 0.3491, 0.6009, 0.1804], ["F", "2i", 0.3599, 0.2109, 0.3466], ["F", "2i", 0.3953, 0.238, 0.1127], ["F", "2i", 0.437, 0.1852, 0.8799], ["F", "2i", 0.4558, 0.2647, 0.5672]], "relaxed_in": "r²SCAN", "before_relaxation": {"source": "a guess, made by putting other elements into another crystal's structure, and relaxing or resizing it with learned potentials", "space_group": "P-1", "cell": {"a": 8.043, "b": 9.203, "c": 12.057, "alpha": 89.24, "beta": 88.25, "gamma": 88.35}, "sites": [["Bi", "2i", 0.1707, 0.1834, 0.0009], ["Bi", "2i", 0.1821, 0.3161, 0.4954], ["Au", "2i", 0.0583, 0.511, 0.7873], ["Au", "2i", 0.0602, 0.9815, 0.7047], ["Au", "2i", 0.3141, 0.7207, 0.3995], ["Au", "2i", 0.3324, 0.7772, 0.0942], ["Au", "2i", 0.4603, 0.7524, 0.7564], ["F", "1a", 0, 0, 0], ["F", "1g", 0, 0.5, 0.5], ["F", "2i", 0.0213, 0.1278, 0.4175], ["F", "2i", 0.0714, 0.4056, 0.0908], ["F", "2i", 0.0755, 0.7241, 0.3751], ["F", "2i", 0.0899, 0.1177, 0.1906], ["F", "2i", 0.0928, 0.3848, 0.3105], ["F", "2i", 0.0957, 0.7412, 0.0821], ["F", "2i", 0.1614, 0.0975, 0.8167], ["F", "2i", 0.2025, 0.4294, 0.6699], ["F", "2i", 0.2026, 0.4075, 0.8882], ["F", "2i", 0.2067, 0.0799, 0.6006], ["F", "2i", 0.2752, 0.7336, 0.8592], ["F", "2i", 0.3066, 0.7518, 0.6382], ["F", "2i", 0.3078, 0.9148, 0.3431], ["F", "2i", 0.3266, 0.9683, 0.0184], ["F", "2i", 0.3334, 0.5151, 0.4497], ["F", "2i", 0.3475, 0.5967, 0.1734], ["F", "2i", 0.3569, 0.2234, 0.3522], ["F", "2i", 0.3892, 0.2486, 0.1186], ["F", "2i", 0.4327, 0.1949, 0.8887], ["F", "2i", 0.4486, 0.271, 0.5779]]}}, "values": {"formation_energy_eV_per_atom": -1.596, "energy_above_hull_meV_per_atom": 0, "cohesive_energy_eV_per_atom": 3.03, "band_gap_eV": 2.12, "gap_is_direct": true, "least_direct_gap_eV": 2.12, "density_g_per_cm3": 6.86, "volume_Å3_per_atom": 15.59, "magnetic_order": "none", "formation_energy_with_spin_orbit_eV_per_atom": -1.571, "band_gap_with_spin_orbit_eV": 1.96, "least_direct_gap_with_spin_orbit_eV": 1.96, "dimensions_of_bonding": 3, "is_polar": false, "nearest_neighbours_Å": {"Au–F": 1.9, "Bi–F": 2.19}, "neighbours": {"Bi1 and Bi2": "9 F at 2.19 to 2.58 Å", "Au1, Au2, Au3, Au4 and Au5": "4 F at 1.90 to 1.98 Å [AuF₄ square, angles 85 to 97°]", "F1 and F2": "2 Bi at 2.19 to 2.20 Å (180° apart)", "F3, F4, F5, F6, F7, F8, F9, F10, F11, F12, F16, F19, F20, F21 and F22": "1 Au at 1.92 to 1.96 Å and 1 Bi at 2.33 to 2.58 Å (Au–F–Bi 129 to 163°)", "F13, F14, F15 and F18": "1 Au at 1.90 to 1.91 Å", "F17": "1 Au at 1.98 Å and 1 Bi at 2.29 Å (Au–F–Bi 142°)"}, "shortest_distances_of_other_pairs_Å": {"Au–Au": 3.75, "Bi–Au": 4.0}, "lowest_mixture_of_other_formulas": [{"formula": "BiAuF6", "space_group": "P4_12_12", "share_of_atoms": 0.571, "formation_energy_eV_per_atom": -1.902, "structure_is_by_analogy": true}, {"formula": "AuF3", "space_group": "P6_122", "share_of_atoms": 0.429, "formation_energy_eV_per_atom": -1.152, "structure_is_from": "the Materials Project"}], "energy_above_that_mixture_meV_per_atom": -15}, "measured": ["Measured on Bi2Au5F21 (P41212): volume 15.46 Å³/atom (diffraction)."], "notes_on_the_results": {"notes": ["DFT reaches this structure both by itself and after a learned potential has taken the relaxation's first steps. No distortion of lower symmetry was looked for, except any that an order of spins or orbitals brings, so the crystal may be unstable against one.", "Through its 9 F, each Bi shares corners with 1 Bi and 8 Au. Through their 4 F, Au1 and Au2 each share corners with 4 Bi. Through their 4 F, Au3 and Au4 each share corners with 3 Bi. Through its 4 F, Au5 shares corners with 2 Bi.", "Another structure of this formula, in space group P4_12_12, lies 2 meV per atom above the crystal, which counts as a tie, and has nearly the same volume.", "The relaxed crystal is itself among the listed phases, one built by analogy with a form of Er₂Au₅F₂₁.", "No moments survive from a start with parallel spins.", "The band gap is direct, at the zone-boundary point k = (0.5, 0, 0). The valence bands are as high at the zone-boundary point k = (0.5, 0.5, 0), to within 0.01 eV. Here k is in the reciprocal axes of the conventional cell.", "Its band edges weren't searched for again with spin–orbit coupling, so its gap with that may be too wide."]}, "run_times": {"relaxation_and_ground_state": ["The learned potential PET-MAD, first guess at the structure, which DFT may not use (56 atoms): 18 s on 4 vCPUs (Intel Xeon).", "r²SCAN single point, 4 runs (56 atoms): from 8 s (8 k-points) to 25 s (48 k-points) on 16 vCPUs, summing to 72 s.", "r²SCAN relaxation, 2 runs (56 atoms): 15 s (12 k-points, 5 steps) and 17 s (8 k-points, 6 steps) on 16 vCPUs (AMD EPYC).", "r²SCAN single point with band energies, 3 runs (56 atoms, 12 k-points): from 14 s (bands at 15 k-points) to 1.8 min (bands at 83 k-points) on 16 vCPUs, summing to 2.6 min.", "r²SCAN+SOC single point with band energies (56 atoms, 8 k-points, bands at 14 k-points): 47 s on 16 vCPUs (AMD EPYC).", "Together these used 83 vCPU-minutes."]}}